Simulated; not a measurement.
{"material": "amorphous In₇₇Zn₂₃ oxide", "family": "amorphous oxide semiconductors", "design": {"base": "In", "second": "Zn", "second_percent": 23, "third": null, "third_percent": 0, "fourth": null, "fourth_percent": 0}, "nominal_atomic_percent": {"In": 32.29, "O": 58.07, "Zn": 9.64}, "method": "One cell of this glass, which learned potentials quenched from the melt and DFT then relaxed. One cell's values scatter about the glass's. Springs kept the hot anions from pairing. So fast a quench leaves more disorder than a real glass has, and the composition may really crystallise or unmix. VASP then calculated the cells in r²SCAN+rVV10 at one k-point, without spin. A cell counts as relaxed if no force is over 0.15 eV/Å. A learned potential proposes how the ions follow a strain or a field, and directions in which it slides are pinned. That can leave one cell's modulus a fifth too high. The moduli are Voigt's averages, an upper bound. Neighbours are counted within 1.32 times the cation's usual distance to its three nearest anions, and their means are over the cations. The mean bond length averages each kind of bond's median. The formation energy is from the elements' crystals and molecules, whose runs had their own cutoff and k-meshes, with no correction. The electrons' responses are plain r²SCAN's. The spectrum is of independent electrons on a finer mesh, with the empty bands raised by HSE06's shift. Tauc's line is fitted where α is 30,000 to 200,000 per cm, and no gap is given where it ends well below the cells' lowest transitions. The index is at 633 nm, from ε∞ in a finite field, with that spectrum's dispersion.", "check_against_measurements": {"summary": "Against measurements on dense films and bulk glasses of oxides and oxynitrides, this method's mean error, and its root-mean-square error in a change, were: density 1% low and 5% (45 cases); Young's modulus 18% low and 21% (29 cases); index 1% high and 3% (34 cases); dielectric constant κ 3% low and 37% (76 cases); Tauc gap 13% low and 23% (31 cases, and 1 with no value). Over amorphous materials of all sorts, they were 1% high and 2% for 50 bond lengths, and 1% high and 13% for 53 coordination numbers. No formation energy or thermal conductivity was compared.", "properties": {"density": {"bar": "met", "least_change_taken_as_resolved": "12%"}, "Young's modulus": {"bar": "missed, with an error in a change of 21% (23% among films), against a bar of 11% and 64% for predicting no change", "least_change_taken_as_resolved": "26%"}, "refractive index": {"bar": "missed, with an error in a change of 4.1% among films, against a bar of 3.5% and 19% for predicting no change", "least_change_taken_as_resolved": "7%"}, "dielectric constant κ": {"bar": "missed, with an error in a change of 37% (45% among films), against a bar of 15% and 90% for predicting no change", "least_change_taken_as_resolved": "57%"}, "mean bond length": {"bar": "missed, with an error in a change of 2.7% among films, against a bar of 2% and 22% for predicting no change", "least_change_taken_as_resolved": "4%"}, "mean coordination number": {"bar": "missed, with an error in a change of 13% (15% among films), against a bar of 10% and 69% for predicting no change", "least_change_taken_as_resolved": "17%"}}}, "atoms_in_the_cell": {"In": 32, "O": 57, "Zn": 9}, "density_g_per_cm3": 6.733, "youngs_modulus_gpa": 113.784, "mean_coordination": 5.341, "mean_bond_length_angstrom": 2.135, "formation_energy_ev_per_atom": -1.746, "bulk_modulus_gpa": 117.522, "shear_modulus_gpa": 42.5, "failures": [], "structure_from_the_learned_potential": {"cubic_cell_side_angstrom": 10.87, "positions_angstrom": {"In": [[7.137, 5.095, 0.858], [2.231, 4.268, 3.332], [2.505, 4.852, 9.08], [6.954, 0.142, 4.917], [5.837, 9.845, 8.311], [10.303, 4.482, 0.642], [3.659, 10.619, 10.766], [7.911, 6.851, 6.103], [0.603, 9.597, 0.665], [10.755, 7.474, 8.875], [1.314, 9.857, 6.61], [10.818, 4.961, 6.677], [5.417, 5.882, 8.406], [8.822, 2.135, 9.785], [5.071, 7.764, 0.3], [3.895, 0.991, 5.875], [3.289, 3.894, 6.217], [4.935, 6.006, 3.327], [4.06, 3.317, 0.758], [2.34, 8.883, 3.273], [8.308, 8.954, 10.608], [7.289, 3.127, 6.66], [5.039, 8.414, 5.586], [1.47, 1.741, 8.732], [10.267, 6.609, 3.037], [1.993, 6.595, 0.722], [9.932, 9.614, 4.232], [2.242, 6.913, 5.912], [7.107, 8.505, 2.869], [9.128, 3.892, 4.049], [1.244, 1.254, 3.839], [9.35, 1.017, 1.902]], "O": [[7.221, 3.501, 4.633], [2.401, 2.959, 10.273], [7.776, 1.659, 0.673], [2.521, 0.485, 7.462], [10.629, 9.308, 7.84], [8.307, 10.741, 3.341], [1.428, 8.272, 10.133], [8.409, 8.956, 5.65], [4.883, 2.636, 6.876], [9.41, 6.368, 7.605], [9.575, 5.85, 4.875], [0.804, 5.465, 10.267], [1.231, 6.387, 7.692], [10.296, 2.347, 3.309], [3.592, 7.436, 4.296], [4.673, 4.093, 9.629], [5.742, 3.922, 1.851], [6.14, 6.828, 1.855], [1.556, 5.099, 5.158], [8.107, 0.904, 6.422], [4.593, 1.088, 1.269], [9.298, 7.209, 10.354], [0.451, 10.58, 2.609], [3.531, 9.011, 1.42], [2.437, 2.388, 5.069], [5.207, 0.653, 9.559], [9.553, 3.413, 6.164], [3.722, 5.655, 7.231], [7.072, 5.187, 7.318], [6.548, 6.458, 10.102], [0.668, 5.174, 2.234], [9.129, 8.254, 2.752], [2.93, 10.672, 4.174], [8.835, 5.057, 2.17], [5.342, 1.369, 4.267], [4.205, 4.358, 4.297], [9.633, 10.387, 0.368], [4.425, 9.025, 9.608], [3.036, 8.573, 6.926], [1.605, 3.609, 7.634], [10.395, 2.402, 0.452], [3.382, 5.39, 1.81], [7.786, 9.916, 8.871], [6.435, 7.038, 4.551], [10.316, 1.563, 8.436], [2.393, 2.501, 2.255], [5.368, 10.393, 6.378], [0.959, 7.879, 2.017], [6.582, 9.375, 0.839], [0.899, 8.442, 4.884], [1.696, 0.331, 10.59], [8.571, 4.339, 10.312], [7.224, 2.528, 8.593], [0.081, 0.272, 5.425], [5.654, 9.591, 3.814], [3.544, 6.559, 9.993], [6.021, 7.801, 7.364]], "Zn": [[9.96, 1.561, 6.512], [8.883, 9.977, 7.296], [4.512, 0.152, 2.964], [5.652, 3.117, 3.631], [1.342, 1.98, 0.767], [6.323, 0.545, 0.411], [8.263, 5.784, 9.051], [2.915, 8.054, 8.807], [5.305, 2.443, 8.809]]}}, "structure_relaxed_by_dft": {"cubic_cell_side_angstrom": 10.847, "positions_angstrom": {"In": [[7.118, 5.084, 0.84], [2.212, 4.256, 3.319], [2.514, 4.831, 9.066], [6.943, 0.125, 4.917], [5.841, 9.836, 8.304], [10.267, 4.49, 0.632], [3.645, 10.613, 10.734], [7.891, 6.843, 6.09], [0.586, 9.58, 0.65], [10.73, 7.464, 8.857], [1.322, 9.837, 6.572], [10.795, 4.95, 6.669], [5.41, 5.897, 8.383], [8.799, 2.096, 9.77], [5.057, 7.758, 0.295], [3.895, 0.976, 5.874], [3.282, 3.886, 6.198], [4.929, 5.967, 3.315], [4.057, 3.314, 0.767], [2.332, 8.853, 3.255], [8.285, 8.914, 10.613], [7.272, 3.117, 6.649], [5.016, 8.39, 5.576], [1.46, 1.724, 8.717], [10.256, 6.612, 3.047], [1.983, 6.581, 0.714], [9.901, 9.596, 4.216], [2.229, 6.896, 5.888], [7.082, 8.463, 2.873], [9.105, 3.897, 4.031], [1.251, 1.25, 3.821], [9.333, 1.028, 1.902]], "O": [[7.203, 3.489, 4.619], [2.424, 2.94, 10.245], [7.746, 1.692, 0.701], [2.522, 0.469, 7.458], [10.621, 9.288, 7.811], [8.294, 10.735, 3.337], [1.436, 8.26, 10.106], [8.372, 8.947, 5.63], [4.873, 2.633, 6.874], [9.393, 6.364, 7.59], [9.547, 5.854, 4.872], [0.807, 5.443, 10.231], [1.237, 6.385, 7.676], [10.288, 2.356, 3.305], [3.578, 7.398, 4.269], [4.695, 4.111, 9.633], [5.73, 3.932, 1.863], [6.117, 6.809, 1.841], [1.536, 5.082, 5.141], [8.097, 0.902, 6.417], [4.571, 1.1, 1.272], [9.32, 7.188, 10.378], [0.449, 10.557, 2.595], [3.528, 9.014, 1.425], [2.422, 2.363, 5.084], [5.204, 0.657, 9.55], [9.526, 3.414, 6.151], [3.717, 5.648, 7.204], [7.051, 5.173, 7.286], [6.562, 6.476, 10.07], [0.662, 5.17, 2.223], [9.103, 8.243, 2.718], [2.914, 10.624, 4.195], [8.806, 5.06, 2.164], [5.329, 1.342, 4.262], [4.184, 4.329, 4.284], [9.593, 10.388, 0.357], [4.409, 9.013, 9.581], [3.045, 8.558, 6.881], [1.59, 3.595, 7.625], [10.369, 2.408, 0.442], [3.368, 5.365, 1.795], [7.788, 9.883, 8.871], [6.415, 7.004, 4.54], [10.289, 1.543, 8.412], [2.385, 2.481, 2.263], [5.366, 10.368, 6.375], [0.946, 7.866, 2.003], [6.553, 9.361, 0.846], [0.876, 8.402, 4.858], [1.68, 0.333, 10.56], [8.544, 4.318, 10.274], [7.211, 2.504, 8.577], [0.085, 0.267, 5.401], [5.632, 9.555, 3.809], [3.549, 6.548, 9.974], [6.017, 7.785, 7.349]], "Zn": [[9.953, 1.567, 6.481], [8.881, 9.993, 7.29], [4.496, 0.129, 2.948], [5.642, 3.08, 3.616], [1.335, 1.985, 0.766], [6.313, 0.548, 0.435], [8.241, 5.752, 9.012], [2.909, 8.039, 8.768], [5.296, 2.45, 8.814]]}}, "run_times": ["melt and quench on the learned potential PET-MAD-S 1.6 (with VASP's single points, to correct its pressure), 2 runs (100 atoms): 3,845 to 4,127 s each on 16 vCPUs (AMD EPYC).", "r²SCAN+rVV10 relaxation in VASP, 6 runs (98 to 100 atoms): 992 to 9,848 s each on 16 vCPUs (AMD EPYC, Intel Xeon).", "r²SCAN response to a field in VASP, 4 runs (98 to 100 atoms): 1,978 to 2,686 s each on 16 vCPUs (AMD EPYC, Intel Xeon).", "r²SCAN+rVV10 force constants in VASP, 4 runs (98 to 100 atoms): 1,693 to 2,198 s each on 16 vCPUs (AMD EPYC, Intel Xeon).", "r²SCAN+rVV10 elastic constants in VASP, 6 runs (98 to 100 atoms): 2,333 to 5,089 s each on 16 vCPUs (AMD EPYC, Intel Xeon).", "HSE06 levels in VASP, 4 runs (98 to 100 atoms): 213 to 452 s each on 16 vCPUs (AMD EPYC, Intel Xeon).", "r²SCAN optical spectrum in VASP, 4 runs (98 to 100 atoms): 1,033 to 1,776 s each on 16 vCPUs (AMD EPYC, Intel Xeon).", "melt and quench on the learned potential PET-MAD-S 1.6, 4 runs (98 to 100 atoms): 2,101 to 3,809 s each on 16 vCPUs (AMD EPYC, Intel Xeon)."]}